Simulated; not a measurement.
{"formula": "Ba2RuF8", "space_group": "C2/m", "property": "altermagnetism and spin splitting", "method": {"name": "r²SCAN", "program": "dft", "known_error": "Its classing of a given order agreed with a second analysis for all 137 antiferromagnets in our tests, so it is as sure as the calculated order and structure."}, "notes": ["These values belong to the calculated collinear order, which may well not be the real one, and another order would have others.", "The remaining notes are on the crystal's structure and ground state.", "r²SCAN can choose the wrong magnetic order, or give one to a crystal that really has none."], "caution": "The crystal's structure or ground state is in some doubt; see the notes after the results.", "values": {"is_altermagnet": false, "largest_spin_moment_within_a_sphere_μB": 1.14}, "structure": {"cell": {"a": 10.683, "b": 7.989, "c": 4.94, "beta": 110.08}, "sites": [["Ba", "4i", 0.3356, 0, 0.6385], ["Ru", "2a", 0, 0, 0], ["F", "4i", 0.1071, 0, 0.7702], ["F", "4i", 0.4097, 0, 0.1922], ["F", "8j", 0.1191, 0.1691, 0.2455]], "relaxed_in": "r²SCAN", "starting_structure": "a calculated one from the Alexandria database"}, "ground_state": {"method": "r²SCAN", "program": "dft", "energy_above_hull_meV_per_atom": 36, "magnetic_order": "antiferromagnetic", "kind_of_order_is_decided_in_this_method": false}, "notes_on_the_results": {"notes": ["In the calculated order, spins are opposed in all of the Ru–Ru pairs at 4.94 Å and in all at 6.67 Å. The real crystal's pattern can be another.", "It isn't an altermagnet, since a translation takes one spin's atoms to the other's, which makes the two spins' bands the same at every k-point. None of the orders that were searched is one.", "The remaining notes are on the crystal's structure and ground state.", "The magnetic order is undecided, since the lowest states are too close to rank with confidence.", "The gap depends on the order: in r²SCAN and on the same k-points, another state, with a net moment of 2.0 μB per formula unit, has a gap that is 0.07 eV narrower.", "Without a U, the gap in r²SCAN of a compound with moments on an open d shell can be several times too narrow.", "The ground state leaves out spin–orbit coupling, which is strong on Ru, and can change or remove the moments, and with them the order and any gap."]}}